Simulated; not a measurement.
{"formula": "LaZrAu2Ga2", "space_group": "P-6m2", "property": "electric field gradients and quadrupole couplings", "method": {"name": "r²SCAN", "program": "dft", "known_error": "These runs use the DFT code's usual PAW data, as the ground state did."}, "notes": ["The gradients are for atoms at rest. Vzz is the tensor's principal value of largest size. A coupling is the size of eQVzz/h, for the isotope's tabulated quadrupole moment Q (Stone, IAEA, INDC(NDS)-0833, 2021).", "Spin–orbit coupling is left out, which can move the gradients at and beside Au. In our tests it moved some heavy elements' by next to nothing, and Bi's in Bi₂Se₃ by over half.", "The gradients are those of the magnetic state, whose order, uneven filling of the orbitals or slight distortion can give a site a gradient or an asymmetry that the structure's symmetry forbids. Where it makes a site's atoms differ, the largest is given. An NQR line leaves out the hyperfine field of that order, which would split it."], "caution": "Some of these results are doubtful; see the notes after them.", "structure": {"cell": {"a": 4.474, "c": 7.298}, "sites": [["La", "1a", 0, 0, 0], ["Zr", "1b", 0, 0, 0.5], ["Au", "2h", "1/3", "2/3", 0.2898], ["Ga", "2i", "2/3", "1/3", 0.3023]], "relaxed_in": "r²SCAN", "starting_structure": "a calculated one from the Open Quantum Materials Database"}, "values": {"sites": {"La": {"Vzz_1e21_V_per_m2": -8.42, "asymmetry": 0.0, "isotope": "139La", "quadrupole_coupling_size_MHz": 41.9, "highest_NQR_line_MHz": 8.98}, "Zr": {"Vzz_1e21_V_per_m2": 0.02}, "Au": {"Vzz_1e21_V_per_m2": 28.3, "asymmetry": 0.0, "Vzz_axis": "along c", "isotope": "197Au", "quadrupole_coupling_size_MHz": 374, "highest_NQR_line_MHz": 187}, "Ga": {"Vzz_1e21_V_per_m2": 6.62, "asymmetry": 0.0, "isotope": "69Ga", "quadrupole_coupling_size_MHz": 27.4, "highest_NQR_line_MHz": 13.7}}}, "ground_state": {"method": "r²SCAN", "program": "dft", "energy_above_hull_meV_per_atom": 8, "magnetic_order": "ferromagnetic"}, "notes_on_the_results": {"notes": ["By Löwdin's projections in the DFT code, Au's d orbitals hold 9.52 electrons, and dxy + dx²−y² − (dxz + dyz)/2 − dz² is −0.07, with z along the axis of Vzz. These counts move charge from anions to cations, so they compare only between sites with like neighbours, and to about 0.03 electron. A positive imbalance makes Vzz more positive, but uneven p orbitals, which aren't counted, often outweigh it.", "The gradient at Au is less sure than the known error says. Those of linear gold(I) were 11 to 38% too small, and those of square-planar gold(III) up to 1.9 mm/s off, most of all where the measured one is near zero.", "At La, Zr and Ga, a coarser mesh of k-points may change the gradient by up to a quarter, or by 0.04 × 10²¹ V/m² where it is small.", "At Zr the asymmetry comes out as 0.00, and 91Zr's coupling and highest NQR line as 0.096 and 0.029 MHz. Only Vzz is given as a value, and it shows only that the gradient is near zero, since in a metal so small a one may be mostly the k-mesh's noise.", "The remaining notes are on the crystal's structure and ground state.", "DFT often gives a metal weak moments that the real one lacks, so this one's may not be real."]}, "run_times": {"this_property": ["r²SCAN single point with electric field gradients (6 atoms, 3,564 k-points, spin-polarised): 7.0 min on 4 vCPUs (Intel Xeon).", "r²SCAN single point with electric field gradients on a coarser k-mesh as a check (6 atoms, 1,764 k-points, spin-polarised): 2.0 min on 4 vCPUs (Intel Xeon).", "r²SCAN single point (6 atoms, 1,008 k-points, spin-polarised): 2.0 min on 4 vCPUs (AMD EPYC).", "Together these used 44 vCPU-minutes."]}}